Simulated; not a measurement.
{"formula": "Fr2LiCrF6", "space_group": "P-3m1", "property": "relaxed structure and formation energy", "method": {"name": "r²SCAN+U (U = 1 eV on Cr)", "program": "dft", "known_error": "On oxides and halides with a U in our tests, it missed measured formation enthalpies by 0.03 eV per atom and volumes by 1% on average."}, "notes": ["DFT took every step of the relaxation. No distortion of lower symmetry was looked for, except any that an order of spins or orbitals brings, so the crystal may be unstable against one.", "The values with spin–orbit coupling rest on a further run, with no atom moved and the spins started along c. All the others leave it out.", "The hull is built from a list of measured and predicted phases of these elements, in the same method. Most of those were relaxed by a learned potential and then loosely by DFT, which in a few left the potential's cell as it was.", "The energies of the metals with a U, and of O₂, F₂ and Cl₂, each have a shift that is fitted to measured formation enthalpies.", "In our tests on fluorides of Cr and Co, the method favoured the metal's higher valence by about 0.2 eV per metal atom, which bears on the energy above the hull.", "The formation energy is relative to bcc Fr (a calculated form, as the solid has never been made), bcc Li, Cr's fitted energy and F₂'s fitted energy.", "Our list of phases has no other structure of this formula, so none was compared.", "Nearly all the compounds of Fr from which the hull is built are copies of like elements' compounds, so a missing competing phase is likelier than usual.", "Francium has no stable isotope, so this crystal is radioactive.", "In our tests on five chlorides and bromides, the gap in r²SCAN with a U was up to 1.5 eV too narrow. We have tested no fluoride, whose gap may be several eV too narrow.", "r²SCAN+U can choose the wrong magnetic order, or give one to a crystal that really has none."], "caution": "Some of these results are doubtful; see the notes after them.", "structure": {"cell": {"a": 6.371, "c": 5.096}, "sites": [["Fr", "2d", "1/3", "2/3", 0.2302], ["Li", "1a", 0, 0, 0], ["Cr", "1b", 0, 0, 0.5], ["F", "6i", 0.1364, 0.8636, 0.7328]], "relaxed_in": "r²SCAN+U (U = 1 eV on Cr)", "before_relaxation": {"source": "a guess, made by putting other elements into another crystal's structure, with its cell estimated from like compounds, by learned potentials and a fit to DFT's volumes", "space_group": "P-3m1", "cell": {"a": 6.306, "c": 5.108}, "sites": [["Fr", "2d", "1/3", "2/3", 0.2262], ["Li", "1a", 0, 0, 0], ["Cr", "1b", 0, 0, 0.5], ["F", "6i", 0.1401, 0.8599, 0.7348]]}}, "values": {"formation_energy_eV_per_atom": -3.11, "energy_above_hull_meV_per_atom": 0, "band_gap_eV": 4.26, "gap_is_direct": false, "least_direct_gap_eV": 4.29, "density_g_per_cm3": 5.74, "volume_Å3_per_atom": 17.91, "magnetic_order": "ferromagnetic", "kind_of_order_is_decided_in_this_method": false, "net_moment_μB_per_formula_unit": 3.0, "formation_energy_with_spin_orbit_eV_per_atom": -3.109, "band_gap_with_spin_orbit_eV": 4.25, "dimensions_of_bonding": 3, "is_polar": false, "nearest_neighbours_Å": {"Cr–F": 1.92, "Li–F": 2.03, "Fr–F": 3.21}, "neighbours": {"Fr": "12 F (6 at 3.21, 3 at 3.34 and 3 at 3.36 Å) [distorted FrF₁₂ anticuboctahedron]", "Li": "6 F at 2.03 Å [LiF₆ octahedron, angles 80 to 100°]", "Cr": "6 F at 1.92 Å [CrF₆ octahedron, angles 86 to 94°]", "F": "1 Cr at 1.92 Å, 1 Li at 2.03 Å and 4 Fr (2 at 3.21, 1 at 3.34 and 1 at 3.36 Å)"}, "shortest_distances_of_other_pairs_Å": {"Li–Cr": 2.55, "Fr–Li": 3.86, "Fr–Cr": 3.93}, "lowest_mixture_of_other_formulas": [{"formula": "Fr2CrF5", "space_group": "P4/mmm", "share_of_atoms": 0.8, "formation_energy_eV_per_atom": -3.071, "structure_is_by_analogy": true}, {"formula": "LiF", "space_group": "Fm-3m", "share_of_atoms": 0.2, "formation_energy_eV_per_atom": -3.182, "structure_is_from": "the Materials Project"}], "energy_above_that_mixture_meV_per_atom": -17}, "notes_on_the_results": {"notes": ["Another state ties with parallel spins, which are shown by convention.", "The lowest orders that were compared lie within 1 meV per magnetic atom of each other, so in this method the crystal would order only below about 10 K, if at all, unless other pairs of spins couple more strongly.", "Through its 6 F, Li shares faces with 2 Cr. Through its 6 F, Cr shares faces with 2 Li. That count leaves out Fr.", "The relaxed crystal is itself among the listed phases, one built by analogy with a form of Cs₂LiCrF₆.", "The magnetic order is undecided, since the lowest states are too close to rank with confidence.", "The gap depends on the order: in r²SCAN+U and on the same k-points, another state, with opposed spins and no net moment, has a gap that is 0.06 eV wider.", "Occupations of the d shells' natural orbitals, out of 1 for each spin, with U = 1 eV on Cr: Cr, majority 0.98 × 3, 0.25 × 2 and minority 0.20 × 2, 0.10, 0.09 × 2.", "The band gap is indirect, from Γ to M. Both edges of the gap belong to the majority spin. The least direct gap within one spin lies at M."]}, "run_times": {"relaxation_and_ground_state": ["r²SCAN+U single point, 9 runs: from 8 s (10 atoms, 60 k-points, spin-polarised, light settings) to 47 s (20 atoms, 36 k-points, spin-polarised, light settings) on 4 vCPUs, summing to 3.6 min.", "r²SCAN+U single point (20 atoms, 144 k-points, spin-polarised): 31 s on 16 vCPUs (AMD EPYC).", "r²SCAN+U relaxation (10 atoms, 80 k-points, spin-polarised, 6 steps): 75 s on 4 vCPUs (Intel Xeon).", "r²SCAN+U single point with band energies (10 atoms, 288 k-points, bands at 52 k-points, spin-polarised): 11 s on 16 vCPUs (AMD EPYC).", "r²SCAN+U single point with band energies, 2 runs (10 atoms, spin-polarised): 13 s (36 k-points, bands at 11 k-points) and 31 s (288 k-points, bands at 9 k-points) on 4 vCPUs (AMD EPYC).", "r²SCAN+U+SOC single point with band energies (10 atoms, 36 k-points, bands at 11 k-points): 63 s on 4 vCPUs (AMD EPYC).", "Together these used 38 vCPU-minutes."]}}